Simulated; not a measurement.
{"formula": "LiSr3SbO6", "space_group": "R-3c", "property": "Seebeck coefficient against doping and temperature", "of": {"carriers": "holes"}, "method": {"name": "Boltzmann equation at a constant relaxation time, on r²SCAN's bands with spin–orbit coupling", "program": "The DFT code and BoltzTraP2 26.3.1", "known_error": "In our only tests with gaps over 1 eV in r²SCAN, on three oxides and TiCoSb, whose gaps reach 2.2 eV, it fell short of all 14 measured coefficients, typically by a third."}, "notes": ["BoltzTraP2 interpolated the bands from 118 k-points that symmetry leaves distinct, and misses further points near the edges by about 2 meV.", "Each mass is that of one parabolic band with as many holes and the same conductivity or Seebeck coefficient.", "The values without an axis are for grains of all orientations side by side.", "While one sign of carrier conducts, the coefficient depends on how the relaxation time changes with energy, and not on its length. The second set of values has scattering in proportion to the density of states, which in doped crystals missed measurements by more, nearly always falling short, and sometimes had the wrong sign.", "Doping only moves the Fermi level in the static crystal's bands, which is crude at 10²¹ per cm³. Phonon drag and polarons are left out, and whether the crystal can be so doped or so heated isn't calculated.", "The remaining notes are on the crystal's structure and ground state.", "The gap in r²SCAN is typically 20 to 30% too narrow, by our tests."], "caution": "Some of these results are doubtful; see the notes after them.", "values": {"net_doping_per_cm3": [1e+18, 1e+19, 1e+20, 1e+21], "seebeck_coefficient_microvolt_per_K": {"300 K": [699, 501, 305, 126], "600 K": [784, 586, 388, 196], "900 K": [829, 630, 432, 237]}, "seebeck_coefficient_with_scattering_by_density_of_states_microvolt_per_K": {"300 K": [642, 444, 249, 75], "600 K": [728, 530, 332, 141], "900 K": [779, 581, 383, 188]}, "seebeck_coefficient_by_axis_microvolt_per_K": {"a": {"300 K": [697, 499, 303, 129], "600 K": [791, 593, 396, 206], "900 K": [837, 638, 440, 245]}, "c": {"300 K": [701, 503, 306, 123], "600 K": [777, 579, 381, 187], "900 K": [820, 622, 424, 228]}}, "conductivity_over_relaxation_time_1e18_per_ohm_m_s": {"300 K": [0.011, 0.11, 1.1, 9.0], "600 K": [0.0074, 0.074, 0.73, 6.6], "900 K": [0.0054, 0.054, 0.53, 4.9]}, "conductivity_over_relaxation_time_by_axis_1e18_per_ohm_m_s": {"a": {"300 K": [0.0076, 0.076, 0.75, 6.3], "600 K": [0.0054, 0.054, 0.53, 4.9], "900 K": [0.0041, 0.041, 0.4, 3.8]}, "c": {"300 K": [0.017, 0.17, 1.7, 15], "600 K": [0.011, 0.11, 1.1, 10], "900 K": [0.008, 0.079, 0.79, 7.2]}}, "fermi_level_below_the_valence_band_top_eV": {"300 K": [-0.15, -0.09, -0.03, 0.05], "600 K": [-0.36, -0.24, -0.12, 0.01], "900 K": [-0.6, -0.42, -0.24, -0.05]}, "conductivity_mass_in_electron_masses": {"300 K": [2.6, 2.6, 2.7, 3.1], "600 K": [3.8, 3.8, 3.9, 4.3], "900 K": [5.3, 5.3, 5.3, 5.7]}, "seebeck_mass_in_electron_masses": {"300 K": [4.9, 4.9, 4.9, 4.8], "600 K": [4.7, 4.7, 4.7, 4.6], "900 K": [4.5, 4.5, 4.5, 4.4]}, "highest_power_factor_over_relaxation_time_1e10_W_per_m_K2_s": {"300 K": 15, "600 K": 25, "900 K": 28}, "doping_at_that_power_factor_per_cm3": {"300 K": 6e+20, "600 K": 1e+21, "900 K": 1e+21}, "seebeck_coefficient_at_that_power_factor_microvolt_per_K": {"300 K": 164, "600 K": 196, "900 K": 237}, "gap_of_these_bands_eV": 4.06}, "structure": {"cell": {"a": 9.785, "c": 11.204}, "sites": [["Li", "6a", 0, 0, 0.25], ["Sr", "18e", 0.3517, 0, 0.25], ["Sb", "6b", 0, 0, 0], ["O", "36f", 0.0236, 0.1757, 0.3953]], "relaxed_in": "r²SCAN", "starting_structure": "a calculated one from the Materials Project"}, "ground_state": {"method": "r²SCAN", "program": "dft", "energy_above_hull_meV_per_atom": 0, "magnetic_order": "none"}, "notes_on_the_results": {"notes": ["The bands have a gap of 4.06 eV, against a gap of 4.06 eV without spin–orbit coupling.", "Within 0.3 eV of their top, the valence bands have maxima at the zone-boundary point k = (0.5, 0.5, 0) (3 valleys), at the zone-boundary point k = (0, 1, 0.5) (one valley, 0.12 eV lower) and at a point near k = (0, 0, 1.1) (2 valleys, 0.13 eV lower). Here k is in the reciprocal axes of the conventional cell. Valleys with a barrier of under 15 meV between them count as one.", "The highest power factor is sought among the dopings of 10¹⁷ to 10²¹ per cm³ that give the coefficient the carriers' own sign, and leave the Fermi level within 0.5 eV of the gap. At 600 and 900 K it is still rising at one of those limits."]}, "run_times": {"this_property": ["r²SCAN+SOC single point with band energies, 3 runs (22 atoms, 32 k-points): from 25 s (bands at 22 k-points) to 89 s (bands at 113 k-points) on 16 vCPUs (Intel Xeon), summing to 2.4 min.", "BoltzTraP2, band interpolation and Boltzmann transport (22 atoms, 19 bands, 118 irreducible k-points): 3 s on 4 vCPUs (AMD EPYC).", "BoltzTraP2, band interpolation and search for valleys (22 atoms, 19 bands, 118 irreducible k-points): 2 s on 4 vCPUs (AMD EPYC).", "Together these used 39 vCPU-minutes."]}}